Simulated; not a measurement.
{"material": "amorphous Ta₂O₅", "defect": "Cr in place of Ta", "method": "These results are calculated by density functional theory, in the hybrid HSE06 unless a key names another functional. The film is modelled by 6 periodic cells, with no surface, which were chosen from 8 for a low energy and a wide gap. First the learned potential PET-MAD-S 1.6 quenched them from the melt at about 70 K/ps, with springs to keep hot anions from pairing. r²SCAN then aged each by keeping whichever of over 100 local disturbances lowered it, and r²SCAN+rVV10 relaxed it to zero stress. Plain r²SCAN then relaxed its atoms once more. Each site is a random Ta atom of a cell. The film only relaxes about the defect, and isn't melted or annealed with it, so an impurity that was there during growth may be bonded otherwise. Our plane-wave PAW DFT code relaxed each charge at fixed volume and spin, first in r²SCAN (500 eV) from distorted starts and from the neighbouring charges' structures, and then in HSE06 (450 eV) from the best of those, at Γ. Spin–orbit coupling and zero-point motion are left out. Charged cells have Kumagai and Oba's correction, and vertical levels that of Gake et al., both in our own code, with the film's dielectric constants from perturbation theory in r²SCAN, at Γ in one to three of its cells. A carrier that is trapped away from the defect gets a point charge of its own, even in a neutral cell. Where such a neutral has one pair and no spin, the defect's point charge is shifted by the dipole of the ions' moves. With a distant carrier the correction is rough, and can be off by more than the error stated below.", "known_error": "In our tests, mostly on vacancies, H and main-group guests in oxides and nitrides, a site's thermodynamic level in HSE06 moved by 0.05 eV in VASP at the same structures (root mean square), by 0.2 in a cell four times as large, and by 0.2 with 60% more starts, which moved a mean of six sites by 0.1. Most hardly moved, and a few by 1 eV or more. Those starts moved HSE06's vertical levels by 0.4 eV, and formation energies in both HSE06 and r²SCAN by 0.2, apart from two sites in Si₃N₄. Where we compared them, HSE06's gaps of such cells lay from about 1.5 eV under measured ones (SiO₂ and AlN) to about 1 over (Nb₂O₅), so whether a level near an edge is in a real film's gap isn't settled.", "check_against_measurements": "In HSE06, eleven vertical levels in amorphous oxides were 0.9 eV from measured absorption, photoemission and detrapping energies (root mean square), which misses our bar of 0.6, though an absorption also has the attraction that these leave out. The error in a change was 1.2 eV, against 2.1 for predicting none. HSE06's thermodynamic levels in two silicate glasses failed against redox potentials in melts: under 80% of pairs were in order, and changes were worse than predicting none. A melt compensates each charge and these cells don't, and the errors follow the defect's charge, by about 1 eV for each unit.", "definitions": "A level is the Fermi level at which two relaxed charges are equal in energy, whatever barrier lies between them. A vertical level keeps the atoms of its first charge, and has no attraction between electron and hole. Each method's edges are its own highest filled and lowest empty levels of the same cell with nothing added. They can be tail states, and they and the film's own traps can lie on the miscoordinated atoms that a fast quench leaves. U is the level at which a charge gains an electron less that at which it loses one. It is given only at sites where every carrier is on or beside the defect, and the spin on the Cr changes in both steps with no bond between anions made or broken, so its mean needn't be the difference of the mean levels. A carrier counts as spread if under about half of it lies in a sphere of 15 atoms' volume. So small a cell can't hold a shallow, hydrogen-like state. A state with no unpaired electron is spin-restricted. Some vertical levels' final states were also tried with two unpaired electrons, of parallel or opposed spins, and the lowest that is on or beside the defect counts. Each method has its own state of each charge, which is the lowest that it found before any correction, except that one with a spread carrier has to be 0.7 eV lower to count, and one with a carrier trapped elsewhere 0.5 eV. Charges that weren't tried can be lower, as the film itself can trap further carriers. A bond is any contact within 0.45 Å of the covalent radii's sum that no third atom bridges at over 80°. But two cations, or two anions, that have two N or O neighbours in common count as bonded only if they share a filled orbital near the gap. Formation energies have the Fermi level at the method's own valence edge, and exchange atoms with bcc Cr and bcc Ta. They leave out what the glass itself gained, where undoing the defect shows a gain. If the Cr held all the change, its formal valence would be the charge plus 5. An atom's spin or share is that in its Voronoi cell. Where a state lists contacts between the film's cations, two that have an N or O neighbour in common appear only if they share a filled orbital near the gap. A real bond can be missing from that list.", "charges_tried": ["+1", "0", "−1", "−2", "−3"], "site": "3 of 6", "place_angstrom": [5.81, 4.73, 10.26], "bonds_of_the_Ta_that_was_there_in_r2scan": "O at 1.84, O at 2.03, O at 2.04, O at 2.08, O at 2.12, O at 2.13, O at 2.14 Å", "the_host_cells_atoms_by_number_of_bonds_in_r2scan": {"O": {"2": 53, "3": 22}, "Ta": {"5": 11, "6": 16, "7": 3}}, "structure_before_relaxing_made_from_the_r2scan_host": {"lattice_angstrom": [[11.624, -0.407, 0.183], [-0.397, 11.579, -0.076], [0.184, -0.077, 10.814]], "positions_angstrom": {"O1": [2.91, 5.74, 5.23], "O2": [9.47, 3.87, 9.41], "O3": [9.46, 6.57, 5.04], "O4": [4.05, 11.35, 11.11], "O5": [1.87, 8.79, 4.01], "O6": [4.8, 4.68, 3.79], "O7": [8.58, 9.22, 6.25], "O8": [9.9, 10.97, 2.96], "O9": [0.18, 5.49, 5.6], "O10": [2.19, 9.93, 1.69], "O11": [-0.23, 8.32, 6.18], "O12": [9.39, 3.57, 1.46], "O13": [-0.16, 4.14, 3.32], "O14": [2.23, 11.22, 5.72], "O15": [3.24, 1.93, 1.43], "O16": [4.48, 6.99, 6.96], "O17": [4.44, 8.81, 9.88], "O18": [5.48, 8.97, 5.09], "O19": [1.56, 3.87, 1.14], "O20": [4.92, 6.21, 9.63], "O21": [5.24, 0.93, 8.6], "O22": [9.74, 9.31, 0.92], "O23": [8.48, 1.84, 3.33], "O24": [10.16, 2.31, 7.24], "O25": [7.59, 8.34, 3.46], "O26": [4.18, 1.59, 3.75], "O27": [10.09, -0.37, 7.92], "O28": [4.41, 3.44, 9.27], "O29": [1.49, 6.33, 2.96], "O30": [11.2, 1.51, 1.53], "O31": [-0.09, 6.08, 8.19], "O32": [5.13, 4.33, 6.66], "O33": [-0.27, 8.4, 2.58], "O34": [5.94, 2.55, 2.35], "O35": [7.23, 10.84, 2.43], "O36": [6.73, 3.68, 8.77], "O37": [1.76, 13.21, -1.05], "O38": [2.32, 7.27, 9.05], "O39": [6.88, 7.98, 7.79], "O40": [6.9, 8.16, 10.64], "O41": [7.65, 4.67, 3.51], "O42": [7.25, 4.02, 0.59], "O43": [9.58, 0.05, 10.85], "O44": [4.47, 10.83, 3.06], "O45": [11.07, 4.9, 0.4], "O46": [9.02, 6.4, 2.07], "O47": [0.69, 7.58, 11.17], "O48": [9.08, 4.74, 6.98], "O49": [2.39, 8.75, 6.8], "O50": [6.99, 10.84, 4.9], "O51": [8.37, 1.56, 9.04], "O52": [4.29, 4.05, 0.85], "O53": [3.9, 2.04, 6.41], "O54": [9.53, 7.35, 7.84], "O55": [-0.35, 10.74, 5.89], "O56": [5.95, 5.96, 11.87], "O57": [0.88, 0.93, 7.91], "O58": [3.18, -1.08, 8.9], "O59": [7.08, 11.04, 7.51], "O60": [3.07, 7.34, 1.13], "O61": [5.25, 8.53, 2.11], "O62": [0.72, -0.31, 0.19], "O63": [7.61, 5.75, 9.79], "O64": [0.04, 9.92, 8.49], "O65": [0.96, 2.04, 5.49], "O66": [4.92, 9.73, 7.63], "O67": [6.52, 6.42, 5.03], "O68": [2.02, 0.41, 3.39], "O69": [6.92, -0.78, 10.13], "O70": [1.96, 4.55, 9.61], "O71": [7.03, 2.34, 6.74], "O72": [9.84, 0.5, 5.37], "O73": [8.9, 9.35, 9.11], "O74": [9.72, 6.78, 10.38], "O75": [2.49, 3.43, 3.85], "Ta76": [10.29, 7.63, 1.27], "Ta77": [10.3, 11.22, 1.13], "Ta78": [0.98, 6.12, 9.67], "Ta79": [8.75, 0.09, 3.91], "Ta80": [4.82, 5.68, 5.52], "Ta81": [10.14, 9.24, 7.38], "Ta82": [10.43, 6.03, 6.7], "Ta83": [1.26, 9.54, 5.57], "Ta84": [11.37, 3.35, 1.74], "Ta85": [1.44, 5.05, 4.26], "Ta86": [9.15, 4.9, 10.83], "Ta87": [5.32, 2.56, 7.62], "Ta88": [5.12, -0.74, 9.55], "Ta89": [1.64, 8.18, 2.1], "Ta90": [2.95, 3.08, 10.59], "Ta91": [7.98, 7.63, 9.27], "Ta92": [4.91, 7.6, 0.51], "Ta93": [6.03, 9.7, 3.36], "Ta94": [8.53, -0.27, 9.2], "Ta95": [7.65, 3.27, 2.39], "Ta96": [1.54, -0.26, 9.19], "Ta97": [6.67, 9.5, 6.53], "Ta98": [4.18, 3.25, 2.73], "Ta99": [2.67, 1.37, 5.02], "Ta100": [3.47, 0.06, 2.2], "Ta101": [11.16, 0.83, 6.7], "Ta102": [8.04, 6.6, 3.88], "Ta103": [8.47, 3.08, 7.84], "Ta104": [3.69, 8.22, 8.07], "Cr105": [5.81, 4.73, 10.26]}}, "gap_in_hse06_ev": 4.79, "gap_in_r2scan_ev": 3.71, "levels": [{"charges": "+1/0", "above_valence_edge_in_hse06_ev": 0.99, "below_conduction_edge_in_hse06_ev": 3.8, "above_valence_edge_in_r2scan_ev": 0.84}, {"charges": "0/−1", "above_valence_edge_in_hse06_ev": 1.91, "below_conduction_edge_in_hse06_ev": 2.89, "above_valence_edge_in_r2scan_ev": 1.46}, {"charges": "−1/−2", "above_valence_edge_in_hse06_ev": 1.9, "below_conduction_edge_in_hse06_ev": 2.89, "above_valence_edge_in_r2scan_ev": 1.56}, {"charges": "−2/−3", "above_valence_edge_in_hse06_ev": 4.13, "below_conduction_edge_in_hse06_ev": 0.66, "above_valence_edge_in_r2scan_ev": 3.68}, {"charges": "0/−2", "above_valence_edge_in_hse06_ev": 1.9, "below_conduction_edge_in_hse06_ev": 2.89, "above_valence_edge_in_r2scan_ev": 1.51}], "vertical_levels": [{"from_charge": "+1", "to_charge": "0", "above_valence_edge_in_hse06_ev": 2.39, "below_conduction_edge_in_hse06_ev": 2.4}, {"from_charge": "0", "to_charge": "+1", "above_valence_edge_in_hse06_ev": -0.14, "below_conduction_edge_in_hse06_ev": 4.93, "notes_on_hse06": ["Here it lies within the valence band."]}, {"from_charge": "0", "to_charge": "−1", "above_valence_edge_in_hse06_ev": 3.45, "below_conduction_edge_in_hse06_ev": 1.35}, {"from_charge": "−1", "to_charge": "0", "above_valence_edge_in_hse06_ev": 0.36, "below_conduction_edge_in_hse06_ev": 4.43}, {"from_charge": "−1", "to_charge": "−2", "above_valence_edge_in_hse06_ev": 3.51, "below_conduction_edge_in_hse06_ev": 1.28}, {"from_charge": "−2", "to_charge": "−1", "above_valence_edge_in_hse06_ev": 0.53, "below_conduction_edge_in_hse06_ev": 4.26}, {"from_charge": "−3", "to_charge": "−2", "above_valence_edge_in_hse06_ev": 2.5, "below_conduction_edge_in_hse06_ev": 2.29}], "u_by_charge_in_hse06_ev": {"0": 0.92, "−1": -0.01, "−2": 2.23}, "states_in_hse06": [{"charge": "+1", "unpaired_electrons": 0, "lowest_of_the_charges_tried_at_fermi_levels": "below 0.99 eV", "formation_energy_in_r2scan_ev": 4.48, "correction_included_in_hse06_ev": -0.06, "bonds_of_the_added_Cr": "O at 1.59, O at 1.60, O at 1.83, O at 1.84, O at 2.06, O at 2.11 Å", "other_minima": [{"uncorrected_energy_over_this_in_hse06_ev": 0.27, "unpaired_electrons": 2}], "unpaired_electrons_tried_in_either_method": [0, 2], "starts": {"HSE06": 2, "r²SCAN": 12}, "largest_force_ev_per_angstrom": 0.036, "relaxed_positions_of_atoms_that_moved_over_0.15_angstrom": {"O14": [2.14, 11.22, 5.49], "O15": [3.38, 1.98, 1.28], "O20": [5.0, 5.97, 9.73], "O26": [4.18, 1.61, 3.6], "O28": [3.92, 3.13, 8.88], "O36": [6.21, 3.71, 9.56], "O37": [1.46, 13.17, -0.91], "O41": [7.72, 4.66, 3.66], "O42": [7.28, 4.27, 0.8], "O52": [4.32, 4.11, 0.7], "O53": [3.93, 1.92, 6.21], "O57": [0.99, 0.83, 7.82], "O62": [0.66, -0.46, 0.19], "O68": [2.02, 0.51, 3.17], "O71": [7.02, 2.65, 7.14], "Ta87": [5.08, 2.51, 7.54], "Ta99": [2.61, 1.37, 4.8], "Ta103": [8.72, 3.03, 7.89], "Cr105": [5.83, 4.88, 10.56]}}, {"charge": "0", "unpaired_electrons": 1, "carriers": "on or beside the defect", "lowest_of_the_charges_tried_at_fermi_levels": "above 0.99 eV and below 1.90 eV", "formation_energy_in_r2scan_ev": 5.32, "bonds_of_the_added_Cr": "O at 1.52, O at 1.80, O at 1.88, O at 1.93, O at 1.97, O at 2.26 Å", "atoms_with_most_spin": [{"atom": "Cr105", "spin": 1.15}, {"atom": "O20", "spin": -0.24, "from_the_added_atom_angstrom": 1.5, "bonds": "Cr at 1.52 Å"}], "other_minima": [{"uncorrected_energy_over_this_in_hse06_ev": 0.27, "unpaired_electrons": 1}], "unpaired_electrons_tried_in_either_method": [1], "starts": {"HSE06": 2, "r²SCAN": 11}, "largest_force_ev_per_angstrom": 0.009, "relaxed_positions_of_atoms_that_moved_over_0.15_angstrom": {"O4": [4.11, 11.23, 11.17], "O8": [9.72, 10.75, 2.94], "O10": [2.05, 10.03, 1.67], "O13": [0.11, 4.2, 3.05], "O16": [4.38, 7.12, 6.9], "O19": [0.96, 3.0, 0.39], "O20": [5.26, 5.89, 8.88], "O23": [8.17, 1.84, 3.23], "O28": [4.61, 3.45, 9.54], "O29": [1.58, 6.44, 3.02], "O30": [10.72, 1.4, 1.95], "O32": [5.03, 4.34, 6.77], "O34": [5.76, 2.75, 2.08], "O37": [2.14, 13.11, -1.24], "O42": [7.23, 4.2, 0.51], "O44": [4.43, 10.68, 3.04], "O52": [3.31, 4.27, 1.36], "O56": [5.46, 5.78, 11.32], "O60": [3.06, 7.52, 1.13], "O61": [5.35, 8.28, 2.23], "O62": [0.63, -0.04, 0.11], "O63": [7.68, 5.75, 9.62], "O70": [2.12, 4.65, 9.74], "O72": [9.87, 0.64, 5.21], "O75": [2.48, 3.39, 4.01], "Ta84": [11.2, 3.18, 1.62], "Ta95": [7.49, 3.34, 2.27], "Ta98": [4.06, 3.33, 2.79], "Ta104": [3.59, 8.35, 8.02], "Cr105": [5.97, 4.87, 9.75]}}, {"charge": "−1", "unpaired_electrons": 2, "carriers": "on or beside the defect", "formation_energy_in_r2scan_ev": 6.79, "correction_included_in_hse06_ev": 0.17, "bonds_of_the_added_Cr": "O at 1.72, O at 1.91, O at 1.95, O at 1.97, O at 1.98, O at 2.13 Å", "atoms_with_most_spin": [{"atom": "Cr105", "spin": 2.0}], "other_minima": [{"uncorrected_energy_over_this_in_hse06_ev": 0.08, "unpaired_electrons": 2}], "unpaired_electrons_tried_in_either_method": [0, 2], "starts": {"HSE06": 2, "r²SCAN": 17}, "largest_force_ev_per_angstrom": 0.014, "relaxed_positions_of_atoms_that_moved_over_0.15_angstrom": {"O20": [5.01, 6.07, 9.77], "O28": [4.06, 3.29, 8.95], "O36": [6.61, 3.62, 8.93], "O37": [1.65, 13.19, -0.95], "O52": [4.34, 3.98, 0.71], "Cr105": [6.06, 4.85, 10.38]}}, {"charge": "−2", "unpaired_electrons": 3, "carriers": "on or beside the defect", "lowest_of_the_charges_tried_at_fermi_levels": "above 1.90 eV and below 4.13 eV", "formation_energy_in_r2scan_ev": 8.34, "correction_included_in_hse06_ev": 0.4, "bonds_of_the_added_Cr": "O at 1.87, O at 1.95, O at 1.97, O at 2.11, O at 2.13, O at 2.18 Å", "atoms_with_most_spin": [{"atom": "Cr105", "spin": 2.85}], "other_minima": [{"uncorrected_energy_over_this_in_hse06_ev": 0.33, "unpaired_electrons": 3}], "unpaired_electrons_tried_in_either_method": [1, 3], "starts": {"HSE06": 2, "r²SCAN": 15}, "largest_force_ev_per_angstrom": 0.024, "relaxed_positions_of_atoms_that_moved_over_0.15_angstrom": {"O5": [1.95, 8.68, 4.13], "O6": [4.71, 4.78, 3.58], "O16": [4.55, 6.83, 6.86], "O17": [4.28, 8.91, 10.01], "O20": [4.84, 6.5, 9.54], "O28": [4.08, 3.25, 8.92], "O32": [5.23, 4.19, 6.39], "O37": [1.52, 13.28, -0.92], "O49": [2.57, 8.69, 6.94], "O52": [4.31, 4.01, 0.68], "O58": [3.16, -0.76, 8.83], "O66": [4.97, 9.52, 7.78], "Ta80": [4.82, 5.6, 5.39], "Ta83": [1.42, 9.43, 5.75], "Ta98": [4.14, 3.27, 2.57], "Ta104": [3.95, 7.86, 8.28], "Cr105": [6.03, 4.86, 10.35]}}, {"charge": "−3", "unpaired_electrons": 4, "carriers": "on or beside the defect", "lowest_of_the_charges_tried_at_fermi_levels": "above 4.13 eV", "formation_energy_in_r2scan_ev": 12.02, "correction_included_in_hse06_ev": 0.77, "bonds_of_the_added_Cr": "O at 1.95, O at 2.00, O at 2.03, O at 2.29, O at 2.37, O at 2.48 Å", "atoms_with_most_spin": [{"atom": "Cr105", "spin": 3.69}], "other_minima": [{"uncorrected_energy_over_this_in_hse06_ev": 0.1, "unpaired_electrons": 4}, {"uncorrected_energy_over_this_in_hse06_ev": 0.78, "unpaired_electrons": 2, "carriers": "some trapped elsewhere in the film"}], "unpaired_electrons_tried_in_either_method": [0, 2, 4], "starts": {"HSE06": 3, "r²SCAN": 14}, "largest_force_ev_per_angstrom": 0.038, "relaxed_positions_of_atoms_that_moved_over_0.15_angstrom": {"O1": [2.89, 5.56, 5.31], "O2": [9.56, 3.72, 9.41], "O5": [1.99, 8.72, 4.19], "O8": [9.83, 10.48, 2.95], "O10": [2.24, 9.98, 1.83], "O12": [9.29, 3.33, 1.43], "O13": [-0.07, 4.0, 3.32], "O15": [3.39, 1.91, 1.36], "O16": [4.45, 7.01, 6.79], "O17": [4.15, 8.92, 10.03], "O18": [5.57, 9.17, 4.99], "O19": [1.07, 2.88, 0.83], "O20": [4.77, 6.59, 9.43], "O22": [9.74, 9.08, 0.71], "O23": [8.17, 1.87, 3.37], "O27": [9.97, -0.36, 7.75], "O30": [10.49, 1.16, 2.09], "O31": [-0.05, 5.92, 8.14], "O34": [5.81, 2.74, 2.06], "O35": [7.39, 10.92, 2.24], "O38": [2.15, 7.21, 9.1], "O39": [6.88, 7.8, 7.57], "O40": [6.79, 8.19, 10.45], "O42": [7.37, 4.21, 0.57], "O43": [9.61, -0.09, 10.69], "O44": [4.66, 10.91, 2.97], "O45": [11.14, 4.56, 0.63], "O47": [0.89, 7.45, 11.42], "O49": [2.44, 8.69, 7.01], "O50": [7.31, 10.85, 4.76], "O52": [3.45, 4.32, 1.23], "O54": [9.64, 7.38, 7.96], "O55": [-0.23, 10.74, 6.0], "O56": [5.75, 5.93, 11.79], "O57": [0.68, 1.05, 8.07], "O58": [3.08, -0.87, 8.83], "O60": [3.2, 7.44, 1.41], "O61": [5.48, 8.63, 1.98], "O62": [0.63, -0.18, 0.31], "O63": [8.12, 5.94, 9.8], "O64": [-0.08, 10.02, 8.6], "O65": [1.08, 2.03, 5.63], "O66": [4.97, 9.5, 7.8], "O70": [1.89, 4.58, 9.84], "O72": [10.18, 0.64, 5.06], "O73": [8.79, 9.38, 9.0], "O74": [10.48, 6.46, 10.45], "Ta76": [10.44, 7.51, 1.36], "Ta77": [10.14, 10.96, 1.14], "Ta78": [0.82, 6.12, 9.8], "Ta79": [8.94, 0.15, 3.75], "Ta83": [1.41, 9.49, 5.77], "Ta84": [11.18, 2.95, 1.85], "Ta86": [9.35, 4.76, 10.83], "Ta89": [1.75, 8.23, 2.28], "Ta91": [7.9, 7.67, 9.1], "Ta93": [6.22, 9.79, 3.21], "Ta96": [1.48, -0.1, 9.28], "Ta104": [3.83, 7.9, 8.33], "Cr105": [6.06, 4.85, 10.2]}}]}